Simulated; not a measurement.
{"formula": "TaPd2Cu2", "space_group": "C2/m", "property": "relaxed structure and formation energy", "method": {"name": "r²SCAN", "program": "dft", "known_error": "On alloys and other crystals with few anions or none in our tests, it missed measured formation enthalpies by 0.05 eV per atom and volumes by 1.5% on average. Its competing phases and elements may have used any of our builds. Put on one zero, their energies agreed within 0.13 meV per atom in nine of ten, but about one magnetic run in fifty ended in another state."}, "notes": ["A learned potential took the relaxation's first steps, and DFT finished it. No distortion of lower symmetry was looked for, except any that an order of spins or orbitals brings, so the crystal may be unstable against one.", "The values with spin–orbit coupling rest on a further run, with no atom moved. All the others leave it out.", "The hull is built from a list of measured and predicted phases of these elements, in the same method. Most of those were relaxed by a learned potential and then loosely by DFT, which in a few left the potential's cell as it was.", "In our tests the cohesive energies of 22 transition metals missed by 0.4 eV per atom on average, and a compound carries its elements' errors in proportion.", "The states at the Fermi level are averaged over about 0.1 eV.", "The formation energy is relative to bcc Ta, fcc Pd (ferromagnetic in r²SCAN, unlike the real metal; the moments lower that metal by about 10 meV per Pd atom) and fcc Cu.", "Our list of phases has no other structure of this formula, so none was compared."], "structure": {"cell": {"a": 8.613, "b": 3.716, "c": 6.067, "beta": 133.84}, "sites": [["Ta", "2a", 0, 0, 0], ["Pd", "4i", 0.4057, 0, 0.2028], ["Cu", "4i", 0.1999, 0, 0.5917]], "relaxed_in": "r²SCAN", "before_relaxation": {"source": "a calculated one from the Alexandria database", "space_group": "C2/m", "cell": {"a": 8.701, "b": 3.752, "c": 6.123, "beta": 133.69}, "sites": [["Ta", "2a", 0, 0, 0], ["Pd", "4i", 0.4051, 0, 0.2026], ["Cu", "4i", 0.2012, 0, 0.5928]]}}, "values": {"formation_energy_eV_per_atom": -0.25, "energy_above_hull_meV_per_atom": 24, "cohesive_energy_eV_per_atom": 5.04, "band_gap_eV": 0.0, "states_at_fermi_level_per_eV_per_atom": 0.28, "unenhanced_sommerfeld_coefficient_mJ_per_K2_per_mol_of_atoms": 0.66, "density_g_per_cm3": 12.35, "volume_Å3_per_atom": 14.0, "magnetic_order": "none", "formation_energy_with_spin_orbit_eV_per_atom": -0.25, "band_gap_with_spin_orbit_eV": 0.0, "states_at_fermi_level_with_spin_orbit_per_eV_per_atom": 0.28, "dimensions_of_bonding": 3, "is_polar": false, "nearest_neighbours_Å": {"Cu–Cu": 2.6, "Ta–Pd": 2.65}, "neighbours": {"Ta": "6 Pd (4 at 2.65 and 2 at 2.79 Å) and 6 Cu (2 at 2.70 and 4 at 2.72 Å) [cuboctahedron]", "Pd": "3 Ta (2 at 2.65 and 1 at 2.79 Å), 6 Cu at 2.68 to 2.79 Å and 3 Pd (1 at 2.74 and 2 at 2.75 Å) [cuboctahedron]", "Cu": "3 Cu (2 at 2.60 and 1 at 2.79 Å), 6 Pd at 2.68 to 2.79 Å and 3 Ta (1 at 2.70 and 2 at 2.72 Å) [cuboctahedron]"}, "shortest_distances_of_other_pairs_Å": {"Ta–Ta": 3.72}, "lowest_mixture_of_other_formulas": [{"formula": "TaPd2", "space_group": "Immm", "share_of_atoms": 0.6, "formation_energy_eV_per_atom": -0.456, "structure_is_from": "the Materials Project"}, {"formula": "Cu", "share_of_atoms": 0.4}], "energy_above_that_mixture_meV_per_atom": 24}, "notes_on_the_results": {"notes": ["No lower state came from starting with parallel or opposed spins."]}, "run_times": {"relaxation_and_ground_state": ["The learned potential PET-MAD, first guess at the structure, which DFT may not use (5 atoms): 16 s on 4 vCPUs (AMD EPYC).", "r²SCAN single point, 8 runs (5 atoms): from 9 s (480 k-points, light settings) to 23 s (1,296 k-points) on 4 vCPUs (AMD EPYC), summing to 1.8 min.", "r²SCAN single point, 4 runs (10 atoms, 240 k-points, spin-polarised, light settings): 7 to 12 s each on 16 vCPUs, summing to 38 s.", "r²SCAN relaxation (5 atoms, 560 k-points, 5 steps): 7 s on 16 vCPUs (AMD EPYC).", "r²SCAN single point with band energies (5 atoms, 672 k-points, bands at 807 k-points): 10 s on 16 vCPUs (AMD EPYC).", "r²SCAN single point with density of states (5 atoms, 300 k-points, 2,400-point k-mesh for the density of states): 7 s on 16 vCPUs (AMD EPYC).", "r²SCAN+SOC single point with density of states (5 atoms, 300 k-points, 2,400-point k-mesh for the density of states): 28 s on 16 vCPUs (AMD EPYC).", "Together these used 32 vCPU-minutes."]}}